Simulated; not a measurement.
{"formula": "MgAs4", "space_group": "P4_12_12", "property": "point defect", "of": {"defect": "Sn on As's site", "site": ["As", "8b", 0.0692, 0.676, 0.7975]}, "method": {"name": "HSE06 supercell at one k-point, with the atoms held where r²SCAN left them after a search in PBEsol, and corrected for its size", "program": "VASP 6.6.1, with our DFT code for the band gap and the permittivities, and pydefect 0.10.1 for the correction"}, "notes": ["Charges from +1 to −1 were calculated, in a supercell of 80 atoms whose images lie 10.9 Å apart. There, at one mean-value k-point, away from Γ, VASP relaxed nine defect structures with PBEsol, and then, with r²SCAN, the best at each charge that the defect held. A relaxation stops, often at its first step in the second functional, once it is predicted to gain under 4 meV more in the first or 8 meV in the second, and that gain is counted. One that runs out of steps may have up to 50 meV left. The size correction (after Kumagai and Oba) uses a static permittivity of 12.5 to 15.4 by axis. Of two sites it is on the one that is lowest at a charge of −1, by 0.77 eV in PBEsol. Its other charges were started only there, and on another site its levels may differ.", "Only the nearest neighbours are listed, so longer bonds may be left out.", "The remaining notes are on the crystal's structure and ground state.", "The gap in r²SCAN is typically 20 to 30% too narrow, by our tests."], "structure": {"cell": {"a": 5.435, "c": 15.895}, "sites": [["Mg", "4a", 0.1974, 0.1974, 0], ["As", "8b", 0.0205, 0.9007, 0.1251], ["As", "8b", 0.0692, 0.676, 0.7975]], "relaxed_in": "r²SCAN", "starting_structure": "a measured one from the Crystallography Open Database"}, "values": {"host_band_gap_eV": 1.47, "stable_charges": [0, -1], "transition_levels": [{"charges": "0/-1", "above_valence_band_eV": 0.33, "below_conduction_band_eV": 1.14}]}, "ground_state": {"method": "r²SCAN", "program": "our DFT code", "energy_above_hull_meV_per_atom": 0, "magnetic_order": "none"}, "notes_on_the_results": {"notes": ["VASP then ran HSE06 on three of the defect's structures and on the perfect cell, with the atoms held. Those are the states that were stable in r²SCAN or might become so, and the hybrid hasn't tested any other charge. The valence-band top is the perfect cell's highest level, moved by r²SCAN's step from its k-point to the true top, and the gap of 1.5 eV is HSE06's by our DFT code.", "As the Fermi level rises through the gap, the defect's charge goes from 0 to −1. (0/−1) lies 0.33 eV above the valence-band top and 1.14 eV below the conduction-band bottom. No positive state was found to be stable in the gap (though the crossing (+1/0) lies only 0.05 eV inside the valence band).", "Counting from the valence-band top, the study from r²SCAN's energies, in the same gap, has (0/−1) at 0.34 eV.", "At a charge of −1, it has 3 As at 2.63 to 2.66 Å and 1 Mg at 2.94 Å, where As had 3 As at 2.42 to 2.47 Å and 1 Mg at 2.96 Å. At a charge of 0, with one unpaired electron and 38% of the atoms' spin on one Sn, it has 3 As at 2.61 to 2.64 Å and 1 Mg at 3.09 Å, where As had 3 As at 2.42 to 2.47 Å and 1 Mg at 2.96 Å."], "on_the_method": {"known_error": "Only two deep acceptors' levels were checked, which were 0.06 and 0.13 eV deeper than measured."}}, "run_times": {"this_property": ["Our DFT code, r²SCAN single point (20 atoms, 18 k-points): 17 s on 4 vCPUs (Intel Xeon).", "Our DFT code, HSE06 single point with band energies (20 atoms, 36 k-points, bands at 3 k-points): 4.5 min on 16 vCPUs (Intel Xeon).", "Our DFT code, r²SCAN single point with band energies (20 atoms, 36 k-points, bands at 4 k-points): 36 s on 4 vCPUs (Intel Xeon).", "Our DFT code, r²SCAN DFPT Γ-point phonons, permittivity and Born charges with their ground state (20 atoms, 50 k-points, further k-points of its own for the field's response): 3.2 min on 16 vCPUs (AMD EPYC).", "pydefect, finite-size charge corrections, 11 runs: 2 to 3 s each on 4 vCPUs (AMD EPYC), summing to 23 s.", "Its runs, timed or not, include those on the perfect crystal, and the semilocal search for the defect's structures."]}}